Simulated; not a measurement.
{"formula": "Ba8SbAs3Br4", "space_group": "R-3m", "property": "Mössbauer parameters", "of": {"nucleus": "121Sb"}, "method": {"name": "r²SCAN+rVV10", "program": "dft", "known_error": "In our tests its isomer shifts missed 16 measured ones by 0.5 mm/s on average, and its quadrupole couplings missed 83 measured ones of various elements, three of them Sb's, by 10% in the median."}, "notes": ["The parameters are for atoms at rest. Velocities are for the γ ray of 37.13 keV. The coupling is eQVzz, for the ground level's tabulated quadrupole moment Q of −543 mb (Stone, IAEA, INDC(NDS)-0833, 2021).", "The isomer shift is against InSb, from the density at the nucleus by a straight line that is fitted to the measured shifts of 16 sites. In our tests that line put InSb itself at +0.47 mm/s, and not at zero. How well it ranks similar crystals hasn't been tested.", "Spin–orbit coupling is left out, which can move the gradients at and beside Sb. In our tests it moved some heavy elements' by next to nothing, and Bi's in Bi₂Se₃ by over half.", "The remaining notes are on the crystal's structure and ground state.", "The gap in r²SCAN+rVV10 is typically 20 to 30% too narrow, by our tests.", "With spin–orbit coupling a gap in r²SCAN+rVV10 is usually too narrow, so it needn't be nearer the real one than the gap without."], "values": {"sites": {"Sb": {"isomer_shift_mm_per_s": 1.17, "quadrupole_coupling_mm_per_s": -2.28, "Vzz_1e21_V_per_m2": 5.2, "asymmetry": 0, "Vzz_axis": "along c"}}}, "structure": {"cell": {"a": 9.641, "c": 23.248}, "sites": [["Ba", "6c", 0, 0, 0.2597], ["Ba", "18h", 0.1622, 0.8378, 0.5918], ["Sb", "3a", 0, 0, 0], ["As", "9e", 0.5, 0, 0], ["Br", "3b", 0, 0, 0.5], ["Br", "9d", 0.5, 0, 0.5]], "relaxed_in": "r²SCAN+rVV10", "starting_structure": "a calculated one from the Alexandria database"}, "ground_state": {"method": "r²SCAN+rVV10", "program": "dft", "energy_above_hull_meV_per_atom": 14, "magnetic_order": "none"}, "notes_on_the_results": {"notes": ["By Löwdin's projections, Sb's valence shell holds 1.49 s and 4.02 p electrons, of which the p orbital along the axis of Vzz holds 1.35 electrons, and the two across it 1.33 each on average. These counts move charge from anions to cations, so they compare only between sites with like neighbours, and to about 0.03 electron. In our tests an imbalance of under 0.2 electron followed the gradient poorly. In a few test crystals an s electron was worth about −19 mm/s of shift, and a p electron +1."]}, "run_times": {"this_property": ["r²SCAN+rVV10 single point with electric field gradients (16 atoms, 4×4×4 k-mesh): 55 s on 4 vCPUs (Intel Xeon).", "r²SCAN+rVV10 single point (16 atoms, 4×4×4 k-mesh): 82 s on 4 vCPUs (Intel Xeon).", "Together these used 9.1 vCPU-minutes."]}}